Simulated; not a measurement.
{"formula": "Rb2SrThSe4", "space_group": "P2/m", "property": "refractive index and optical absorption", "method": {"name": "r²SCAN+rVV10 by independent particles, moved to HSE06's gap, without excitons, local fields, phonons or spin–orbit coupling", "program": "dft", "known_error": "In our tests on 54 crystals with direct gaps over 1.2 eV, it missed the refractive index measured below the gap by 3% on average, while Abbe numbers were about a quarter too high, and absorption near the edge was often only half the measured."}, "notes": ["The onsets share the error of HSE06's gap. In our tests on 150 semiconductors to which it gave 1 to 4 eV, HSE06 missed the measured gap by 0.3 eV on average, and was up to about 1 eV too narrow in ionic ones.", "The remaining notes are on the crystal's structure and ground state.", "The gap in r²SCAN+rVV10 is typically 20 to 30% too narrow, by our tests."], "caution": "Some of these results are doubtful; see the notes after them.", "values": {"refractive_index_at_long_wavelengths": 2.18, "electronic_permittivity": 4.77, "refractive_index_at_589_nm": 2.31, "refractive_index_at_589_nm_by_polarisation": {"at 38° from c": 2.22, "along b": 2.35, "at 20° from a": 2.36}, "birefringence_at_long_wavelengths": 0.108, "birefringence_at_589_nm": 0.14, "abbe_number": 12, "onset_of_direct_absorption_at_1_per_μm_eV": 3.43, "onset_above_band_gap_eV": 0.68, "onset_of_direct_absorption_at_10_per_μm_eV": 3.67, "direct_absorption_at_589_nm_per_μm": 0, "efficiency_of_an_ideal_solar_cell_0.5_μm_thick_by_direct_absorption_percent": 2.3}, "structure": {"cell": {"a": 7.667, "b": 4.425, "c": 8.277, "beta": 107.81}, "sites": [["Rb", "1a", 0, 0, 0], ["Rb", "1e", 0.5, 0.5, 0], ["Sr", "1f", 0, 0.5, 0.5], ["Th", "1g", 0.5, 0, 0.5], ["Se", "2m", 0.2554, 0, 0.7049], ["Se", "2n", 0.2809, 0.5, 0.2969]], "relaxed_in": "r²SCAN+rVV10", "starting_structure": "a calculated one from the Alexandria database"}, "ground_state": {"method": "r²SCAN+rVV10", "program": "dft", "energy_above_hull_meV_per_atom": 1, "magnetic_order": "none"}, "notes_on_the_results": {"notes": ["Every transition is moved up by 0.41 eV, which makes the least direct gap 2.75 eV, as in HSE06. That is also its band gap.", "The transition across r²SCAN+rVV10's least direct gap, at Γ, is weak: its Kane energy 2|p|²/m is 0.02 eV, as a mean over polarisations. The first transition at that point whose mean Kane energy is 1 eV or more lies 0.79 eV higher.", "Direct absorption that is under 1 per μm, but can still matter in a thick piece, begins at the least direct gap of 2.75 eV.", "Some polarisation reaches 1 per μm at 3.37 eV, and at 3.60 eV all of them do, a spread of 0.23 eV. The first polarisation lies at 37° from a and the last at 31° from c, 79° apart.", "Up to 10 eV, the mean ε₂, smoothed by 0.1 eV, has peaks of 6.7 at 4.8 eV and 5.9 at 7.2 eV.", "Sunlight (AM1.5G) offers 3.5 mA/cm² above the band gap of 2.75 eV, of which a film 500 nm thick on a mirror, with no reflection at its front, absorbs 1.0. With only the radiative loss of a perfect absorber with that gap, a film's efficiency would be 2.3%.", "Spin–orbit coupling, which is left out, narrows the least direct gap by 0.08 eV, and may move the onsets by as much. The Abbe number would be lower, with the edge so near to blue light."]}, "run_times": {"this_property": ["HSE06 single point with band energies (8 atoms, 45 k-points, bands at 8 k-points): 35 s on 16 vCPUs (Intel Xeon).", "r²SCAN+rVV10 single point with independent-particle optics (8 atoms, 72 k-points, 36-point k-mesh for the optics, 116 bands, k·p interpolation between the k-points): 75 s on 4 vCPUs (Intel Xeon).", "r²SCAN+rVV10 single point with independent-particle optics (8 atoms, 72 k-points, 1 k-point for the optics, 34 empty bands): 36 s on 4 vCPUs (Intel Xeon).", "Together these used 17 vCPU-minutes."]}}